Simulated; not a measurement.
{"formula": "Na2Sr3Br8", "space_group": "C2/m", "property": "band gap", "method": {"name": "HSE06, without phonons or spin–orbit coupling, but for the values that name the coupling", "program": "dft"}, "notes": ["The change that spin–orbit coupling makes to the gap is from HSE06 made self-consistent with it."], "structure": {"cell": {"a": 13.548, "b": 8.78, "c": 7.669, "beta": 94.5}, "sites": [["Na", "4i", 0.2905, 0, 0.9674], ["Sr", "2a", 0, 0, 0], ["Sr", "4h", 0, 0.2531, 0.5], ["Br", "4i", 0.1235, 0, 0.3438], ["Br", "4i", 0.3804, 0, 0.6481], ["Br", "8j", 0.1322, 0.2315, 0.8425]], "relaxed_in": "r²SCAN+rVV10", "starting_structure": "a calculated one from the Alexandria database"}, "values": {"band_gap_eV": 5.54, "gap_type": "direct", "valence_top_at": "Γ", "conduction_bottom_at": "Γ", "least_direct_gap_eV": 5.54, "band_gap_with_spin_orbit_eV": 5.43, "least_direct_gap_with_spin_orbit_eV": 5.43}, "ground_state": {"method": "r²SCAN+rVV10", "program": "dft", "energy_above_hull_meV_per_atom": 72, "band_gap_eV": 4.97, "magnetic_order": "none"}, "notes_on_the_results": {"on_the_method": {"known_error": "In our tests on ten ionic halides to which it gave 4 to 6 eV, HSE06 was 1.1 to 2.6 eV narrower than the measured band gap."}}, "run_times": {"this_property": ["HSE06 single point with band energies, 2 runs (13 atoms): 17 s (9 k-points, bands at 6 k-points) and 24 s (18 k-points, bands at 5 k-points) on 16 vCPUs (Intel Xeon).", "r²SCAN+SOC single point with band energies (13 atoms, 18 k-points, with a search for the band edges over many further k-points): 14 s on 16 vCPUs (Intel Xeon).", "HSE06+SOC single point (13 atoms, 9 k-points): 50 s on 16 vCPUs (Intel Xeon).", "r²SCAN single point, 2 runs (13 atoms): 10 s (24 k-points) and 31 s (90 k-points) on 4 vCPUs (Intel Xeon).", "r²SCAN single point with band energies (13 atoms, 24 k-points, bands at 76 k-points): 20 s on 16 vCPUs (Intel Xeon).", "r²SCAN single point with band energies (13 atoms, 24 k-points, bands at 5 k-points): 16 s on 4 vCPUs (Intel Xeon).", "Together these used 37 vCPU-minutes."]}}